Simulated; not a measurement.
{"formula": "Lu2Si2O7", "space_group": "P2_1/c", "property": "surface energy and band edges", "of": {"face": "(0 1 0)", "termination": "O, with O at 0.22 Å and Lu at 0.57 Å beneath it as cut"}, "method": {"name": "r²SCAN on a slab, with HSE06 for the band edges that are marked so", "program": "dft", "known_error": "In our tests on ten faces, ionisation energies were on average 0.4 eV off in HSE06 and 0.8 in r²SCAN, and up to 1.1 and 1.7 too low (MgO), and seven faces' affinities 0.3 and 0.4 eV off on average, and up to 0.9 and 1.2; the surface energy is untested."}, "notes": ["The band edges are the crystal's own, and leave out the face's states in the gap.", "The cut breaks 15.6 Lu–O (2.23 to 2.25 Å) bonds per nm², for the two new faces together.", "The slab is bare and stoichiometric. A learned potential (PET-OMat) chose its cut and starting positions, from which r²SCAN relaxed it, with its middle held. A reconstruction may have been missed.", "The remaining notes are on the crystal's structure and ground state.", "The gap in r²SCAN is typically 20 to 30% too narrow, by our tests."], "values": {"surface_energy_J_per_m2": 1.24, "ionisation_energy_eV": 7.59, "electron_affinity_eV": 2.1, "ionisation_energy_hse06_eV": 8.44, "electron_affinity_hse06_eV": 1.75, "gap_at_face_eV": 4.68, "filled_surface_states_above_valence_top_eV": 0.61, "empty_surface_states_below_conduction_bottom_eV": 0.21, "tensile_surface_stress_averaged_over_directions_N_per_m": 1.6, "outer_atoms_move_out_from_slab_middle_A": {"O": -0.01}}, "structure": {"cell": {"a": 4.703, "b": 10.629, "c": 5.492, "beta": 96.25}, "sites": [["Lu", "4e", 0.3912, 0.1512, 0.5925], ["Si", "4e", 0.1396, 0.613, 0.3534], ["O", "2a", 0, 0, 0], ["O", "4e", 0.1198, 0.2045, 0.2567], ["O", "4e", 0.2958, 0.5504, 0.1301], ["O", "4e", 0.3779, 0.684, 0.5412]], "relaxed_in": "r²SCAN", "starting_structure": "a calculated one from the Open Quantum Materials Database", "slab": {"atoms": 44, "thickness_A": 21.3, "surface_cell": {"a": 4.7, "b": 5.49, "gamma": 96.3}}}, "ground_state": {"method": "r²SCAN", "program": "dft", "energy_above_hull_meV_per_atom": 0, "magnetic_order": "none"}, "run_times": {"this_property": ["The learned potential PET-OMat, first guess at the structure, which DFT may not use (22 atoms): 9 s on 4 vCPUs (Intel Xeon).", "The learned potential PET-OMat, screening and relaxations of candidate slabs, 4 runs: from 1.8 min (at most 128 atoms, 1 face) to 7.4 min (at most 128 atoms, 14 faces) on 16 vCPUs (Intel Xeon), summing to 17 min.", "r²SCAN relaxation in a fixed cell, 6 runs (cell with vacuum): from 8 s (22 atoms, 12 k-points, 5 steps) to 85 s (66 atoms, 8 k-points, 7 steps) on 16 vCPUs, summing to 4.5 min.", "r²SCAN single point, 6 runs: from 27 s (22 atoms, 60 k-points) to 61 s (44 atoms, 6 k-points, cell with vacuum) on 4 vCPUs (Intel Xeon), summing to 3.7 min.", "r²SCAN single point, 6 runs (cell with vacuum): from 16 s (66 atoms, 10 k-points) to 73 s (110 atoms, 10 k-points) on 16 vCPUs, summing to 3.9 min.", "r²SCAN single point with band energies, 3 runs (cell with vacuum): from 80 s (44 atoms, 20 k-points, bands at 38 k-points) to 2.4 min (110 atoms, 10 k-points, bands at 22 k-points) on 16 vCPUs (Intel Xeon), summing to 5.3 min.", "r²SCAN single point with band energies, 2 runs (22 atoms, bands at 1 k-point): 19 s (20 k-points) and 24 s (30 k-points) on 4 vCPUs (Intel Xeon).", "HSE06 single point with band energies (22 atoms, 20 k-points, bands at 2 k-points): 30 s on 16 vCPUs (Intel Xeon).", "HSE06 single point, 3 runs (cell with vacuum): from 17 s (22 atoms, 9 k-points) to 3.1 min (66 atoms, 6 k-points) on 16 vCPUs, summing to 4.2 min.", "Together these used 9.7 vCPU-hours.", "These runs were for 3 cuts of its faces together."]}}